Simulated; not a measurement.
{"formula": "CaTl", "space_group": "Pm-3m", "property": "optical response and colour of a metal", "method": {"name": "r²SCAN", "program": "dft", "known_error": "In our tests on 21 metals, its reflectance near 633 nm missed the measured one by 4 percentage points in the median, but by 19 to 28 in copper, TiN and AuAl₂, and in an earlier test by 38 in VN."}, "notes": ["The spectrum is that of independent particles, without local fields or spin–orbit coupling. The free electrons' damping isn't calculated, but taken as 0.1 eV. The transitions between bands are smeared by 0.1 eV, and their lifetimes, which would smooth peaks and dips, are left out.", "A reflectance is a flat surface's at normal incidence, and the colour is that of its mirror reflection in daylight. They and ε are means over polarisations. The film is free-standing and has that mean ε, and the sunlight is AM1.5G. The sphere is far smaller than the wavelength, and a value for a range is a mean over photon energy. The dip is the lowest clear local minimum from 390 to 750 nm, and its place is only rough.", "The lowest plasmon is taken as the first energy at which ε₁ rises through zero with an ε₂ under 2, or under 5 if that zero is sharp. The strongest peak of energy loss can lie far higher. Over 8 eV ε₁ often grazes zero, so the plasmon can be many eV wide, and another zero could have counted. Its energy hasn't been tested against measurement."], "structure": {"cell": {"a": 3.857}, "sites": [["Ca", "1a", 0, 0, 0], ["Tl", "1b", 0.5, 0.5, 0.5]], "relaxed_in": "r²SCAN", "starting_structure": "a measured one from the Crystallography Open Database"}, "values": {"unscreened_plasma_energy_of_free_electrons_eV": 6.68, "lowest_plasmon_eV": 10.53, "interband_onset_eV": null, "reflectance_percent": {"450 nm": 45, "550 nm": 65, "633 nm": 79, "650 nm": 80}, "permittivity_at_633_nm": {"ε1": -12, "ε2": 5.7}, "dip_in_reflectance": {"wavelength_nm": 460, "reflectance_percent": 43}, "interband_ε2": {"0.5 eV": 22, "0.75 eV": 19, "1 eV": 23, "1.25 eV": 19, "1.5 eV": 13, "2 eV": 5.0, "3 eV": 7.7, "5 eV": 6.0}, "plasmonic_quality_−ε1/ε2_at_633_nm": 2.0, "colour_CIELAB": {"L*": 85, "a*": 5, "b*": 18, "C*": 19}, "sunlight_absorbed_by_an_opaque_piece_percent": 26, "daylight_through_a_10_nm_film_percent": 51, "absorption_of_a_small_sphere_in_water_um2_per_um3": {"400 to 700 nm": 32, "700 to 1350 nm": 3.3}, "mean_interband_ε2_from_800_to_2500_nm": 19}, "ground_state": {"method": "r²SCAN", "program": "dft", "energy_above_hull_meV_per_atom": 0, "magnetic_order": "none"}, "notes_on_the_results": {"notes": ["With the transitions between bands, the lowest plasmon lies at 10.53 eV, where the mean ε₁ rises through zero and ε₂, with the free electrons' part, is 0.33.", "Up to 8 eV, the mean ε₂ of the transitions between bands has local peaks of 8.6 at 2.9 eV, 6.3 at 5.1 eV and 3.1 at 7.3 eV. It is already over 1 at 0.3 eV, the lowest energy that is looked at, so no onset is given. A clear window, in which it stays under 1 just above the plasmon, is looked for only where the plasmon lies under 5 eV.", "Between 0.5 and 5 eV, a small sphere of it in water absorbs with its most prominent peak at 4.11 eV, where its cross-section for each volume is 92 μm² per μm³ and ε is −1.9 + 4.1i. The sphere's plasmon needs ε₁ near −3.5 and a small ε₂."]}, "run_times": {"this_property": ["r²SCAN single point with independent-particle optics (2 atoms, 11×11×11 k-mesh, 22 empty bands): 12 s on 4 vCPUs (AMD EPYC)."]}}